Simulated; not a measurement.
{"series": "decomposition of an adsorbed fragment, as the strain changes (reaction: SiH₃* → SiH₂* + H*; crystal: Si; face: (001)-2×1; cover of the other sites: none; other atom's group: H; at the two atoms of one dimer (Si–SiH₃ and Si–H))", "what_changes": "the strain", "about": "These values are gathered from the members' own records, and the series may have further members that aren't given here. A pair of members is compared in the methods that have both. The methods disagree on it if two put it in opposite orders, each by more than any stated margin, and it's otherwise too close to tell if one is within that margin. Signs are counted likewise. A percentage is null where the mean size is within the margin. Agreement between methods doesn't show that they're right.", "quantities": [{"quantity": "the barrier from the lowest earlier minimum on the surface to the saddle, in eV", "methods_and_checks": ["Plane-wave PAW DFT on slabs in the DFT code, with no zero-point terms. A learned potential proposed the structures, r²SCAN+rVV10 converged them, and any other method is a single point on those. This sort of step missed our check against measurements. Against a barrier that we estimated from the measured lifetime of SiH₃ on Si(001) and an assumed prefactor, with zero-point terms added and the lowest of our mechanisms, r²SCAN+rVV10 was 0.34 eV too low (36% of its size). On the same structures the error was 0.34 eV (37%) in HSE06-D3(BJ), 0.53 eV (56%) in rev-vdW-DF2, 0.40 eV (43%) in RPBE. RPBE has no dispersion term, so can put a state that dispersion binds, as it does a large adsorbed molecule, far too high. The methods' agreement is therefore also counted without it."], "members": [{"member": "strained by −3.0% in its plane", "note": "Its own record lists a doubt.", "r²SCAN+rVV10": 1.02, "HSE06-D3(BJ)": 0.96, "rev-vdW-DF2": 0.94, "RPBE": 1.22}, {"member": "strained by −1.5% in its plane", "note": "Only a part of the step has a saddle."}, {"member": "none", "note": "Its own record lists a doubt. In one of its states a bare dimer is flat, and the methods disagree on what that costs.", "r²SCAN+rVV10": 0.84, "HSE06-D3(BJ)": 0.94, "rev-vdW-DF2": 0.98, "RPBE": 1.14}, {"member": "strained by +1.5% in its plane", "note": "Its own record lists a doubt. In one of its states a bare dimer is flat, and the methods disagree on what that costs.", "r²SCAN+rVV10": 0.88, "HSE06-D3(BJ)": 1.0, "rev-vdW-DF2": 1.01, "RPBE": 1.12}, {"member": "strained by +3.0% in its plane", "note": "Its own record lists a doubt. In one of its states a bare dimer is flat, and the methods disagree on what that costs.", "r²SCAN+rVV10": 0.86, "HSE06-D3(BJ)": 0.99, "rev-vdW-DF2": 1.08, "RPBE": 1.12}], "agreement": {"margin": 0.03, "all methods but RPBE": {"on_each_member's_sign": {"agree": 4, "disagree": 0}, "on_each_pair's_order": {"agree": 0, "disagree": 3, "too_close_to_tell": 3}}, "all methods": {"on_each_member's_sign": {"agree": 4, "disagree": 0}, "on_each_pair's_order": {"agree": 0, "disagree": 3, "too_close_to_tell": 3}}, "HSE06-D3(BJ) against r²SCAN+rVV10": {"on_each_member's_sign": {"agree": 4, "disagree": 0}, "on_each_pair's_order": {"agree": 1, "disagree": 1, "too_close_to_tell": 4}, "mean_difference": 0.0725, "mean_absolute_difference_as_percent_of_the_mean_size": 11.4, "mean_absolute_difference_in_changes_between_members_as_percent_of_their_mean_size": 105.4}, "rev-vdW-DF2 against r²SCAN+rVV10": {"on_each_member's_sign": {"agree": 4, "disagree": 0}, "on_each_pair's_order": {"agree": 0, "disagree": 3, "too_close_to_tell": 3}, "mean_difference": 0.103, "mean_absolute_difference_as_percent_of_the_mean_size": 15.8, "mean_absolute_difference_in_changes_between_members_as_percent_of_their_mean_size": 162.5}, "RPBE against r²SCAN+rVV10": {"on_each_member's_sign": {"agree": 4, "disagree": 0}, "on_each_pair's_order": {"agree": 3, "disagree": 0, "too_close_to_tell": 3}, "mean_difference": 0.25, "mean_absolute_difference_as_percent_of_the_mean_size": 27.8, "mean_absolute_difference_in_changes_between_members_as_percent_of_their_mean_size": 57.1}}}, {"quantity": "the largest rise on the whole way from the reactants to the products, any desorption included, in eV", "methods_and_checks": ["Plane-wave PAW DFT on slabs in the DFT code, with no zero-point terms. A learned potential proposed the structures, r²SCAN+rVV10 converged them, and any other method is a single point on those. This sort of step missed our check against measurements. Against a barrier that we estimated from the measured lifetime of SiH₃ on Si(001) and an assumed prefactor, with zero-point terms added and the lowest of our mechanisms, r²SCAN+rVV10 was 0.34 eV too low (36% of its size). On the same structures the error was 0.34 eV (37%) in HSE06-D3(BJ), 0.53 eV (56%) in rev-vdW-DF2, 0.40 eV (43%) in RPBE. RPBE has no dispersion term, so can put a state that dispersion binds, as it does a large adsorbed molecule, far too high. The methods' agreement is therefore also counted without it."], "members": [{"member": "strained by −3.0% in its plane", "note": "Its own record lists a doubt.", "r²SCAN+rVV10": 1.02, "HSE06-D3(BJ)": 0.96, "rev-vdW-DF2": 0.94, "RPBE": 1.22}, {"member": "strained by −1.5% in its plane", "note": "Its own record lists a doubt.", "r²SCAN+rVV10": 0.85, "HSE06-D3(BJ)": 0.94, "rev-vdW-DF2": 1.0, "RPBE": 1.15}, {"member": "none", "note": "Its own record lists a doubt. In one of its states a bare dimer is flat, and the methods disagree on what that costs.", "r²SCAN+rVV10": 0.84, "HSE06-D3(BJ)": 0.94, "rev-vdW-DF2": 0.98, "RPBE": 1.14}, {"member": "strained by +1.5% in its plane", "note": "Its own record lists a doubt. In one of its states a bare dimer is flat, and the methods disagree on what that costs.", "r²SCAN+rVV10": 0.88, "HSE06-D3(BJ)": 1.0, "rev-vdW-DF2": 1.01, "RPBE": 1.12}, {"member": "strained by +3.0% in its plane", "note": "Its own record lists a doubt. In one of its states a bare dimer is flat, and the methods disagree on what that costs.", "r²SCAN+rVV10": 0.86, "HSE06-D3(BJ)": 0.99, "rev-vdW-DF2": 1.08, "RPBE": 1.12}], "agreement": {"margin": 0.03, "all methods but RPBE": {"on_each_member's_sign": {"agree": 5, "disagree": 0}, "on_each_pair's_order": {"agree": 0, "disagree": 4, "too_close_to_tell": 6}}, "all methods": {"on_each_member's_sign": {"agree": 5, "disagree": 0}, "on_each_pair's_order": {"agree": 0, "disagree": 4, "too_close_to_tell": 6}}, "HSE06-D3(BJ) against r²SCAN+rVV10": {"on_each_member's_sign": {"agree": 5, "disagree": 0}, "on_each_pair's_order": {"agree": 1, "disagree": 1, "too_close_to_tell": 8}, "mean_difference": 0.076, "mean_absolute_difference_as_percent_of_the_mean_size": 11.2, "mean_absolute_difference_in_changes_between_members_as_percent_of_their_mean_size": 105.1}, "rev-vdW-DF2 against r²SCAN+rVV10": {"on_each_member's_sign": {"agree": 5, "disagree": 0}, "on_each_pair's_order": {"agree": 0, "disagree": 4, "too_close_to_tell": 6}, "mean_difference": 0.112, "mean_absolute_difference_as_percent_of_the_mean_size": 16.2, "mean_absolute_difference_in_changes_between_members_as_percent_of_their_mean_size": 159.0}, "RPBE against r²SCAN+rVV10": {"on_each_member's_sign": {"agree": 5, "disagree": 0}, "on_each_pair's_order": {"agree": 4, "disagree": 0, "too_close_to_tell": 6}, "mean_difference": 0.26, "mean_absolute_difference_as_percent_of_the_mean_size": 29.2, "mean_absolute_difference_in_changes_between_members_as_percent_of_their_mean_size": 66.7}}}, {"quantity": "the reaction energy, in eV", "methods_and_checks": ["Plane-wave PAW DFT on slabs in the DFT code, with no zero-point terms. A learned potential proposed the structures, r²SCAN+rVV10 converged them, and any other method is a single point on those. This sort of step missed our check against measurements. Against a barrier that we estimated from the measured lifetime of SiH₃ on Si(001) and an assumed prefactor, with zero-point terms added and the lowest of our mechanisms, r²SCAN+rVV10 was 0.34 eV too low (36% of its size). On the same structures the error was 0.34 eV (37%) in HSE06-D3(BJ), 0.53 eV (56%) in rev-vdW-DF2, 0.40 eV (43%) in RPBE. RPBE has no dispersion term, so can put a state that dispersion binds, as it does a large adsorbed molecule, far too high. The methods' agreement is therefore also counted without it."], "members": [{"member": "strained by −3.0% in its plane", "note": "Its own record lists a doubt.", "r²SCAN+rVV10": -0.96, "HSE06-D3(BJ)": -0.92, "rev-vdW-DF2": -0.81, "RPBE": -0.72}, {"member": "strained by −1.5% in its plane", "note": "Its own record lists a doubt.", "r²SCAN+rVV10": -0.94, "HSE06-D3(BJ)": -0.88, "rev-vdW-DF2": -0.79, "RPBE": -0.7}, {"member": "none", "note": "Its own record lists a doubt. In one of its states a bare dimer is flat, and the methods disagree on what that costs.", "r²SCAN+rVV10": -0.9, "HSE06-D3(BJ)": -0.84, "rev-vdW-DF2": -0.76, "RPBE": -0.67}, {"member": "strained by +1.5% in its plane", "note": "Its own record lists a doubt. In one of its states a bare dimer is flat, and the methods disagree on what that costs.", "r²SCAN+rVV10": -0.88, "HSE06-D3(BJ)": -0.81, "rev-vdW-DF2": -0.73, "RPBE": -0.65}, {"member": "strained by +3.0% in its plane", "note": "Its own record lists a doubt. In one of its states a bare dimer is flat, and the methods disagree on what that costs.", "r²SCAN+rVV10": -0.86, "HSE06-D3(BJ)": -0.7, "rev-vdW-DF2": -0.68, "RPBE": -0.54}], "agreement": {"margin": 0.03, "all methods but RPBE": {"on_each_member's_sign": {"agree": 5, "disagree": 0}, "on_each_pair's_order": {"agree": 6, "disagree": 0, "too_close_to_tell": 4}}, "all methods": {"on_each_member's_sign": {"agree": 5, "disagree": 0}, "on_each_pair's_order": {"agree": 6, "disagree": 0, "too_close_to_tell": 4}}, "HSE06-D3(BJ) against r²SCAN+rVV10": {"on_each_member's_sign": {"agree": 5, "disagree": 0}, "on_each_pair's_order": {"agree": 7, "disagree": 0, "too_close_to_tell": 3}, "mean_difference": 0.078, "mean_absolute_difference_as_percent_of_the_mean_size": 8.6, "mean_absolute_difference_in_changes_between_members_as_percent_of_their_mean_size": 96.2}, "rev-vdW-DF2 against r²SCAN+rVV10": {"on_each_member's_sign": {"agree": 5, "disagree": 0}, "on_each_pair's_order": {"agree": 6, "disagree": 0, "too_close_to_tell": 4}, "mean_difference": 0.154, "mean_absolute_difference_as_percent_of_the_mean_size": 17.0, "mean_absolute_difference_in_changes_between_members_as_percent_of_their_mean_size": 30.8}, "RPBE against r²SCAN+rVV10": {"on_each_member's_sign": {"agree": 5, "disagree": 0}, "on_each_pair's_order": {"agree": 6, "disagree": 0, "too_close_to_tell": 4}, "mean_difference": 0.252, "mean_absolute_difference_as_percent_of_the_mean_size": 27.8, "mean_absolute_difference_in_changes_between_members_as_percent_of_their_mean_size": 73.1}}}]}